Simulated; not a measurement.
{"series": "O in place of the X (X is the site's own atom), at the dangling bond that H152 leaves in a stack of Si₃N₄ on the polar faces of Al₀.₂₅Ga₀.₇₅N, and in stacks of the same bonding, by the channel's share of Al", "what_changes": "the channel's share of Al", "about": "These values are gathered from the members' own records, and the series may have further members that aren't given here. A pair of members is compared in the methods that have both. The methods disagree on it if two put it in opposite orders, each by more than any stated margin, and it's otherwise too close to tell if one is within that margin. Signs are counted likewise. A percentage is null where the mean size is within the margin. Agreement between methods doesn't show that they're right.", "quantities": [{"quantity": "the energy that passivation takes up, in eV, with atoms exchanged with their elements and the Fermi level at mid-gap in the material that each member names", "methods_and_checks": [{"for": ["0%: a dangling bond on N, backed by two Si and one Ga, with GaN"], "about": "Plane-wave PAW DFT, with waves that fade out about a cutoff of 510 eV and end at 561, the one k-point (¼, ¼, ¼) and 0.01 eV of Gaussian smearing. The meta-GGA r²SCAN and the screened hybrid HSE06 each relaxed all the atoms, at a fixed lattice. The learned potential PET-MAD proposed the forms. Each defect is in its lowest held charge, and a group such as OH is whole unless a note says otherwise. A layer's band edges are calculated apart, in the same functional on a k-mesh, and lined up by the potential at its inner atoms. They are the bulk material's, and lack a thin layer's confinement, though a monolayer's are those of the lone sheet. A crystal's have r²SCAN's shift from spin–orbit coupling, which nothing else has, and a glass's lie in the tails of its bands. Against 10 measured activation energies of H₂'s reaction with dangling bonds and of the H's loss, with zero-point terms, HSE06 was 0.35 eV off on average (16% of their size). That missed our marks, but beat predicting no change between like cases. The others' mean misses were: HISS 0.36 eV (17%), r²SCAN 0.39 eV (18%). At the Si and Ge of a channel, its barriers counted from H₂ in the gas were on average 0.33 eV too low (21%), and its energies to free an H atom 0.48 eV too high (18%). Some of the measured barriers count from H₂ dissolved in the oxide, which could move that first error by 0.1 eV (6%) either way. Those are all in Si, SiGe, SiC or SiO₂, and no other material's, passivant's or step's energy was checked. r²SCAN's anharmonic X–H stretches were on average 2.6% from 12 measured ones, some of them on free surfaces. That failed our check, as it did no better between like cases than predicting no change. Against 10 measured levels of dangling bonds at Si and SiC under SiO₂, HSE06 was 0.58 eV off on average (28% of the gap). That failed our check, as it did no better between like cases than predicting no change. On Si its +1/0 levels were on average 0.31 eV too low (28%), and its 0/−1 levels 0.13 eV too high (12%). On SiC those of a C adatom over a second-layer C, which may not be the measured centre, were 2.01 eV too high (62%). On the hollow site, which was tried afterwards, its +1/0 level was 0.43 eV too low (13%), and its 0/−1 level 0.92 eV too high (28%). Against 46 measured levels of main-group defects in bulk crystals, placed in the middle of such stacks' channels, HSE06 gave a value for 43, and was 0.13 eV off on average (7% of the gap). That missed our marks, but beat predicting no change between like cases. Against 24 measured levels of transition metals placed likewise, HSE06 was 0.18 eV off on average (13% of the gap). That passed our check. Against 9 measured levels in insulators, which are less surely assigned, HSE06 gave a value for 7, and was 0.54 eV off on average (8% of the insulator's calculated gap), mostly too low. That missed our marks, but beat predicting no change between like cases. Against 36 measured valence offsets at insulators, HSE06 was 0.73 eV off on average (36% of their size), mostly too low. That missed our marks, but beat predicting no change between like cases. HSE06's isotropic hyperfine couplings were a median of 22% from 9 measured ones. That missed our marks, but beat predicting no change between like cases. For Si₃N₄ on the polar faces of GaN, the HSE06 barrier for holes from amorphous Si₃N₄ into GaN, at its (0001) face, is 0.10 eV (23%) over the median of 4 laboratories' measurements, which span 1.6 eV. For Si₃N₄ on the polar faces of GaN, the HSE06 barrier for holes from GaN into amorphous Si₃N₄, at its (000-1) face, is 0.51 eV (11% of the latter layer's calculated gap) under the median of 2 laboratories' measurements. At the nitride's K centre (a dangling bond on Si with three N behind it), HSE06 had the neutral's spin on that Si, as measured, at 6 of 6 sites, and the measured negative U at 2 of 6 sites (with no value at 1). The mean of its two levels was 1.22 eV too low (27% of the gap). This is no independent check. "}, {"for": ["25%: a dangling bond on N, backed by two Si and one Ga, with Al₀.₂₅Ga₀.₇₅N"], "about": "Plane-wave PAW DFT, with waves that fade out about a cutoff of 510 eV and end at 561, the one k-point (¼, ¼, ¼) and 0.01 eV of Gaussian smearing. The meta-GGA r²SCAN and the screened hybrid HSE06 each relaxed all the atoms, at a fixed lattice. The learned potential PET-MAD proposed the forms. Each defect is in its lowest held charge, and a group such as OH is whole unless a note says otherwise. A layer's band edges are calculated apart, in the same functional on a k-mesh, and lined up by the potential at its inner atoms. They are the bulk material's, and lack a thin layer's confinement, though a monolayer's are those of the lone sheet. A crystal's have r²SCAN's shift from spin–orbit coupling, which nothing else has, and a glass's lie in the tails of its bands. Against 10 measured activation energies of H₂'s reaction with dangling bonds and of the H's loss, with zero-point terms, HSE06 was 0.35 eV off on average (16% of their size). That missed our marks, but beat predicting no change between like cases. The others' mean misses were: HISS 0.36 eV (17%), r²SCAN 0.39 eV (18%). At the Si and Ge of a channel, its barriers counted from H₂ in the gas were on average 0.33 eV too low (21%), and its energies to free an H atom 0.48 eV too high (18%). Some of the measured barriers count from H₂ dissolved in the oxide, which could move that first error by 0.1 eV (6%) either way. Those are all in Si, SiGe, SiC or SiO₂, and no other material's, passivant's or step's energy was checked. r²SCAN's anharmonic X–H stretches were on average 2.6% from 12 measured ones, some of them on free surfaces. That failed our check, as it did no better between like cases than predicting no change. Against 10 measured levels of dangling bonds at Si and SiC under SiO₂, HSE06 was 0.58 eV off on average (28% of the gap). That failed our check, as it did no better between like cases than predicting no change. On Si its +1/0 levels were on average 0.31 eV too low (28%), and its 0/−1 levels 0.13 eV too high (12%). On SiC those of a C adatom over a second-layer C, which may not be the measured centre, were 2.01 eV too high (62%). On the hollow site, which was tried afterwards, its +1/0 level was 0.43 eV too low (13%), and its 0/−1 level 0.92 eV too high (28%). Against 46 measured levels of main-group defects in bulk crystals, placed in the middle of such stacks' channels, HSE06 gave a value for 43, and was 0.13 eV off on average (7% of the gap). That missed our marks, but beat predicting no change between like cases. Against 24 measured levels of transition metals placed likewise, HSE06 was 0.18 eV off on average (13% of the gap). That passed our check. Against 9 measured levels in insulators, which are less surely assigned, HSE06 gave a value for 7, and was 0.54 eV off on average (8% of the insulator's calculated gap), mostly too low. That missed our marks, but beat predicting no change between like cases. Against 36 measured valence offsets at insulators, HSE06 was 0.73 eV off on average (36% of their size), mostly too low. That missed our marks, but beat predicting no change between like cases. HSE06's isotropic hyperfine couplings were a median of 22% from 9 measured ones. That missed our marks, but beat predicting no change between like cases. For Si₃N₄ on the polar faces of Al₀.₂₅Ga₀.₇₅N, the HSE06 barrier for holes from Al₀.₂₅Ga₀.₇₅N into amorphous Si₃N₄, at its (0001) face, is 0.83 eV (19% of the latter layer's calculated gap) under one laboratory's measurement. For Si₃N₄ on the polar faces of Al₀.₂₅Ga₀.₇₅N, the HSE06 barrier for electrons from Al₀.₂₅Ga₀.₇₅N into amorphous Si₃N₄, at its (0001) face, is 0.70 eV (94%) over one laboratory's measurement. At the nitride's K centre (a dangling bond on Si with three N behind it), HSE06 had the neutral's spin on that Si, as measured, at 6 of 6 sites, and the measured negative U at 2 of 6 sites (with no value at 1). The mean of its two levels was 1.22 eV too low (27% of the gap). This is no independent check. "}], "members": [{"member": "0%: a dangling bond on N, backed by two Si and one Ga, with GaN", "note": "At mid-gap HSE06 has the charge −1 when bare, and 0 with the passivant.", "HSE06": -3.98, "HISS": -4.12, "r²SCAN": -3.85}, {"member": "25%: a dangling bond on N, backed by two Si and one Ga, with Al₀.₂₅Ga₀.₇₅N", "note": "At mid-gap HSE06 has the charge −1 when bare, and 0 with the passivant.", "HSE06": -3.92, "HISS": -4.07, "r²SCAN": -3.78}], "agreement": {"margin": 0.05, "all methods": {"on_each_member's_sign": {"agree": 2, "disagree": 0}, "on_each_pair's_order": {"agree": 0, "disagree": 0, "too_close_to_tell": 1}}, "HISS against HSE06": {"on_each_member's_sign": {"agree": 2, "disagree": 0}, "on_each_pair's_order": {"agree": 0, "disagree": 0, "too_close_to_tell": 1}, "mean_difference": -0.145, "mean_absolute_difference_as_percent_of_the_mean_size": 3.7, "mean_absolute_difference_in_changes_between_members_as_percent_of_their_mean_size": 16.7}, "r²SCAN against HSE06": {"on_each_member's_sign": {"agree": 2, "disagree": 0}, "on_each_pair's_order": {"agree": 1, "disagree": 0}, "mean_difference": 0.135, "mean_absolute_difference_as_percent_of_the_mean_size": 3.4, "mean_absolute_difference_in_changes_between_members_as_percent_of_their_mean_size": 16.7}}}]}